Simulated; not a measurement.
{"formula": "Ho2RuB6", "space_group": "Pbam", "property": "optical response and colour of a metal", "method": {"name": "r²SCAN", "program": "our DFT code", "known_error": "In our tests on 21 metals, its reflectance near 633 nm missed the measured one by 4 percentage points in the median, but by 19 to 28 in copper, TiN and AuAl₂, and in an earlier test by 38 in VN."}, "notes": ["The spectrum is that of independent particles, without local fields or spin–orbit coupling. The free electrons' damping isn't calculated, but taken as 0.1 eV. The transitions between bands are smeared by 0.1 eV, and their lifetimes, which would smooth peaks and dips, are left out.", "A reflectance is a flat surface's at normal incidence, and the colour is that of its mirror reflection in daylight. They and ε are means over polarisations. The film is free-standing and has that mean ε, and the sunlight is AM1.5G. The sphere is far smaller than the wavelength, and a value for a range is a mean over photon energy.", "The 4f electrons of Ho are held in the core, so every transition from or to them is missing.", "The lowest plasmon is taken as the first energy at which ε₁ rises through zero with an ε₂ under 2, or under 5 if that zero is sharp. The strongest peak of energy loss can lie far higher. Over 8 eV ε₁ often grazes zero, so the plasmon can be many eV wide, and another zero could have counted. Its energy hasn't been tested against measurement.", "The remaining notes are on the crystal's structure and ground state.", "Ho is calculated as trivalent, with its 4f electrons held in the core, so their moment and levels are left out. Its PAW file is pslibrary's, regenerated with an added f projector that was set by agreement with VASP."], "structure": {"cell": {"a": 9.098, "b": 11.461, "c": 3.64}, "sites": [["Ho", "4g", 0.0562, 0.1272, 0], ["Ho", "4g", 0.1777, 0.4141, 0], ["Ru", "4g", 0.1378, 0.6789, 0], ["B", "4h", 0.0166, 0.2872, 0.5], ["B", "4h", 0.0537, 0.5672, 0.5], ["B", "4h", 0.1104, 0.9695, 0.5], ["B", "4h", 0.132, 0.8147, 0.5], ["B", "4h", 0.2093, 0.2336, 0.5], ["B", "4h", 0.2476, 0.58, 0.5]], "relaxed_in": "r²SCAN", "starting_structure": "a calculated one from the Materials Project"}, "values": {"unscreened_plasma_energy_of_free_electrons_eV": 1.71, "least_unscreened_plasma_energy_over_polarisations_eV": 1.29, "polarisation_of_plasmon_and_onset": "along a", "lowest_plasmon_eV": 20.2, "interband_onset_eV": null, "reflectance_percent": {"450 nm": 46, "550 nm": 48, "633 nm": 47, "650 nm": 48}, "permittivity_at_633_nm": {"ε1": 14, "ε2": 18}, "interband_ε2": {"0.5 eV": 13, "0.75 eV": 8.2, "1 eV": 12, "1.25 eV": 13, "1.5 eV": 16, "2 eV": 18, "3 eV": 16, "5 eV": 8.9}, "colour_CIELAB": {"L*": 74, "a*": -1, "b*": 1, "C*": 2}, "sunlight_absorbed_by_an_opaque_piece_percent": 54, "daylight_through_a_10_nm_film_percent": 23, "width_of_hyperbolic_range_eV": 0.0, "absorption_of_a_small_sphere_in_water_um2_per_um3": {"400 to 700 nm": 11, "700 to 1350 nm": 2.9}, "mean_interband_ε2_from_800_to_2500_nm": 12}, "ground_state": {"method": "r²SCAN", "program": "our DFT code", "energy_above_hull_meV_per_atom": 0, "magnetic_order_without_4f_moments": "none"}, "notes_on_the_results": {"notes": ["The free electrons' plasma energy is 1.71 eV (1.9 along a, 1.8 along b and 1.3 along c). The plasmon is given for light polarised along a, where the crystal conducts best. That polarisation's ε₁ first rises through zero at 0.44 eV, but with an ε₂ of 26 that is too damped to count as a plasmon. The lowest zero that is sharp, or has little loss, is the plasmon at 20.20 eV.", "Up to 8 eV, the mean ε₂ of the transitions between bands has a local peak of 19 at 2.2 eV. For light polarised along a, the ε₂ of the transitions between bands is already over 1 at 0.3 eV, the lowest energy that is looked at, so no onset is given. A clear window, in which it stays under 1 just above the plasmon, is looked for only where the plasmon lies under 5 eV.", "At 633 nm, depending on the polarisation, it reflects 46% along a, 48% along b and 48% along c, a contrast of 3 points by the unrounded values.", "The absorption of a small sphere of it in water has no strong, clear peak between 0.5 and 5 eV, but rises to 40 μm² per μm³ by 5 eV. The sphere's plasmon needs ε₁ near −3.5 and a small ε₂.", "From 7.28 eV to 8 eV, the highest that is looked at, ε₁ is negative for one polarisation and positive for another, and that is the widest of several such stretches. But to count as hyperbolic it has to be larger in size than ε₂ in both, and no such range is 0.05 eV wide. Within that stretch it comes nearest at 7.64 eV, where ε is 1.8 + 7.7i along a, 1.2 + 7.4i along b and −0.32 + 6.9i along c."]}, "run_times": {"this_property": ["Our DFT code, r²SCAN single point with independent-particle optics (36 atoms, 162 k-points, 300 bands, k·p interpolation between the k-points): 2.2 min on 16 vCPUs (AMD EPYC)."]}}